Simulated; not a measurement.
{"series": "Wet etching by HF, with 3 further water molecules: Ge–GeH₃, with F or GeH₃ on the centre", "what_changes": "the number of GeH₃ groups on the centre", "about": "These values are gathered from the members' own records, and the series may have further members that aren't given here. A pair of members is compared in the methods that have both. The methods disagree on it if two put it in opposite orders, each by more than any stated margin, and it's otherwise too close to tell if one is within that margin. Signs are counted likewise. A percentage is null where the mean size is within the margin. Agreement between methods doesn't show that they're right.", "quantities": [{"quantity": "the free-energy barrier at 25 °C, in kJ/mol, as the largest rise from the separate reactants, their complex or an intermediate", "methods_and_checks": ["Each cluster is a free molecule, whose name gives the bond that breaks after a dash, or as atoms 1 and 2 of its SMILES, and one step's rate isn't a film's etch rate. The functionals' values are def2-TZVPD single points by PySCF 2.15.1, in SMD water unless another continuum is named, on B3LYP-D4's structures, which a learned potential proposed, and with B3LYP-D4's vibrations. Any CCSD(T) is Psi4 1.11's DLPNO, with MP2's correction to the basis limit and ωB97M-V's solvation. The separate reactants are the cluster alone, and the etchant with its waters, each at 1 mol/L but for water, which is pure. Every method's barrier is along the path whose top is the lowest found by ωB97M-V, though it may start from a minimum beside that path, and every method's highest free energy is on that same path, which needn't be the lowest by the other methods. These calculations missed their check against measurements. ωB97M-V's barriers are 13 kJ/mol (17%) off on average for molecules in water, and order 49 of 53 clearly different pairs rightly, but its differences are about as far off as the measured ones are large. Against films' etch rates it's 27 kJ/mol (30%) off for Si, Ge and their compounds, and 44 (54%) too low for metals' oxides. It orders only 24 of 35 clear pairs of films rightly, and wrongly makes nitride faster than silica in dilute HF, and Ge slower than Si in H₂O₂."], "members": [{"member": "GeF₃–GeH₃", "note": "Associative.", "ωB97M-V": 185.6, "PBE0-D3(BJ)": 185.2, "r²SCAN-D4": 154.5, "LC-ωPBE-D3(BJ)": 188.3, "ωB97M-V in C-PCM": 184.4}, {"member": "Ge(GeH₃)F₂–GeH₃", "note": "Direct. Its record lists a doubt.", "ωB97M-V": 145.6, "PBE0-D3(BJ)": 149.5, "r²SCAN-D4": 140.2, "LC-ωPBE-D3(BJ)": 162.7, "ωB97M-V in C-PCM": 167.3}, {"member": "Ge(GeH₃)₂F–GeH₃", "note": "Direct.", "ωB97M-V": 145.7, "PBE0-D3(BJ)": 152.2, "r²SCAN-D4": 140.1, "LC-ωPBE-D3(BJ)": 159.2, "ωB97M-V in C-PCM": 166.5}, {"member": "Ge(GeH₃)₃–GeH₃", "note": "Direct.", "ωB97M-V": 175.0, "PBE0-D3(BJ)": 182.4, "r²SCAN-D4": 171.6, "LC-ωPBE-D3(BJ)": 188.6, "ωB97M-V in C-PCM": 193.1}], "agreement": {"margin": 4.0, "all methods": {"on_each_member's_sign": {"agree": 4, "disagree": 0}, "on_each_pair's_order": {"agree": 4, "disagree": 1, "too_close_to_tell": 1}}, "PBE0-D3(BJ) against ωB97M-V": {"on_each_member's_sign": {"agree": 4, "disagree": 0}, "on_each_pair's_order": {"agree": 4, "disagree": 0, "too_close_to_tell": 2}, "mean_difference": 4.35, "mean_absolute_difference_as_percent_of_the_mean_size": 2.8, "mean_absolute_difference_in_changes_between_members_as_percent_of_their_mean_size": 17.4}, "r²SCAN-D4 against ωB97M-V": {"on_each_member's_sign": {"agree": 4, "disagree": 0}, "on_each_pair's_order": {"agree": 4, "disagree": 1, "too_close_to_tell": 1}, "mean_difference": -11.4, "mean_absolute_difference_as_percent_of_the_mean_size": 7.0, "mean_absolute_difference_in_changes_between_members_as_percent_of_their_mean_size": 55.8}, "LC-ωPBE-D3(BJ) against ωB97M-V": {"on_each_member's_sign": {"agree": 4, "disagree": 0}, "on_each_pair's_order": {"agree": 4, "disagree": 0, "too_close_to_tell": 2}, "mean_difference": 11.7, "mean_absolute_difference_as_percent_of_the_mean_size": 7.2, "mean_absolute_difference_in_changes_between_members_as_percent_of_their_mean_size": 29.0}, "ωB97M-V in C-PCM against ωB97M-V": {"on_each_member's_sign": {"agree": 4, "disagree": 0}, "on_each_pair's_order": {"agree": 4, "disagree": 1, "too_close_to_tell": 1}, "mean_difference": 14.9, "mean_absolute_difference_as_percent_of_the_mean_size": 9.5, "mean_absolute_difference_in_changes_between_members_as_percent_of_their_mean_size": 47.8}}}, {"quantity": "the path's highest free energy above the separate reactants at 25 °C, in kJ/mol", "methods_and_checks": ["Each cluster is a free molecule, whose name gives the bond that breaks after a dash, or as atoms 1 and 2 of its SMILES, and one step's rate isn't a film's etch rate. The functionals' values are def2-TZVPD single points by PySCF 2.15.1, in SMD water unless another continuum is named, on B3LYP-D4's structures, which a learned potential proposed, and with B3LYP-D4's vibrations. Any CCSD(T) is Psi4 1.11's DLPNO, with MP2's correction to the basis limit and ωB97M-V's solvation. The separate reactants are the cluster alone, and the etchant with its waters, each at 1 mol/L but for water, which is pure. Every method's barrier is along the path whose top is the lowest found by ωB97M-V, though it may start from a minimum beside that path, and every method's highest free energy is on that same path, which needn't be the lowest by the other methods. These calculations missed their check against measurements. ωB97M-V's barriers are 13 kJ/mol (17%) off on average for molecules in water, and order 49 of 53 clearly different pairs rightly, but its differences are about as far off as the measured ones are large. Against films' etch rates it's 27 kJ/mol (30%) off for Si, Ge and their compounds, and 44 (54%) too low for metals' oxides. It orders only 24 of 35 clear pairs of films rightly, and wrongly makes nitride faster than silica in dilute HF, and Ge slower than Si in H₂O₂."], "members": [{"member": "GeF₃–GeH₃", "ωB97M-V": 185.6, "PBE0-D3(BJ)": 185.2, "r²SCAN-D4": 154.5, "LC-ωPBE-D3(BJ)": 188.3, "ωB97M-V in C-PCM": 184.4}, {"member": "Ge(GeH₃)F₂–GeH₃", "ωB97M-V": 145.6, "PBE0-D3(BJ)": 149.5, "r²SCAN-D4": 140.2, "LC-ωPBE-D3(BJ)": 162.7, "ωB97M-V in C-PCM": 167.3}, {"member": "Ge(GeH₃)₂F–GeH₃", "ωB97M-V": 145.7, "PBE0-D3(BJ)": 152.2, "r²SCAN-D4": 140.1, "LC-ωPBE-D3(BJ)": 159.2, "ωB97M-V in C-PCM": 166.5}, {"member": "Ge(GeH₃)₃–GeH₃", "ωB97M-V": 175.0, "PBE0-D3(BJ)": 182.4, "r²SCAN-D4": 171.6, "LC-ωPBE-D3(BJ)": 188.6, "ωB97M-V in C-PCM": 193.1}], "agreement": {"margin": 4.0, "all methods": {"on_each_member's_sign": {"agree": 4, "disagree": 0}, "on_each_pair's_order": {"agree": 4, "disagree": 1, "too_close_to_tell": 1}}, "PBE0-D3(BJ) against ωB97M-V": {"on_each_member's_sign": {"agree": 4, "disagree": 0}, "on_each_pair's_order": {"agree": 4, "disagree": 0, "too_close_to_tell": 2}, "mean_difference": 4.35, "mean_absolute_difference_as_percent_of_the_mean_size": 2.8, "mean_absolute_difference_in_changes_between_members_as_percent_of_their_mean_size": 17.4}, "r²SCAN-D4 against ωB97M-V": {"on_each_member's_sign": {"agree": 4, "disagree": 0}, "on_each_pair's_order": {"agree": 4, "disagree": 1, "too_close_to_tell": 1}, "mean_difference": -11.4, "mean_absolute_difference_as_percent_of_the_mean_size": 7.0, "mean_absolute_difference_in_changes_between_members_as_percent_of_their_mean_size": 55.8}, "LC-ωPBE-D3(BJ) against ωB97M-V": {"on_each_member's_sign": {"agree": 4, "disagree": 0}, "on_each_pair's_order": {"agree": 4, "disagree": 0, "too_close_to_tell": 2}, "mean_difference": 11.7, "mean_absolute_difference_as_percent_of_the_mean_size": 7.2, "mean_absolute_difference_in_changes_between_members_as_percent_of_their_mean_size": 29.0}, "ωB97M-V in C-PCM against ωB97M-V": {"on_each_member's_sign": {"agree": 4, "disagree": 0}, "on_each_pair's_order": {"agree": 4, "disagree": 1, "too_close_to_tell": 1}, "mean_difference": 14.9, "mean_absolute_difference_as_percent_of_the_mean_size": 9.5, "mean_absolute_difference_in_changes_between_members_as_percent_of_their_mean_size": 47.8}}}, {"quantity": "the free energy of the whole reaction with the neutral reagent, between separate molecules with no explicit water at 25 °C, in kJ/mol", "methods_and_checks": ["Each cluster is a free molecule, whose name gives the bond that breaks after a dash, or as atoms 1 and 2 of its SMILES, and one step's rate isn't a film's etch rate. The functionals' values are def2-TZVPD single points by PySCF 2.15.1, in SMD water unless another continuum is named, on B3LYP-D4's structures, which a learned potential proposed, and with B3LYP-D4's vibrations. Any CCSD(T) is Psi4 1.11's DLPNO, with MP2's correction to the basis limit and ωB97M-V's solvation. The separate reactants are the cluster alone, and the etchant with its waters, each at 1 mol/L but for water, which is pure.", "Against eight measured equilibria, ωB97M-V's net reactions are 28 kJ/mol (109%) too favourable for the four in which HF replaces a borate's OH, and 6 (47%) off on average for the rest.", "Against the NBS tables (Wagman et al., J. Phys. Chem. Ref. Data 11, Suppl. 2, 1982), ωB97M-V in SMD hydrates a lone HF 14 kJ/mol (43%) too weakly, and a water 4 kJ/mol (16%) too strongly, which by itself makes the side with HF too high."], "members": [{"member": "GeF₃–GeH₃", "ωB97M-V": 34.7, "PBE0-D3(BJ)": 41.8, "r²SCAN-D4": 25.8, "LC-ωPBE-D3(BJ)": 32.8, "CCSD(T)": 35.5, "ωB97M-V in C-PCM": 25.0}, {"member": "Ge(GeH₃)F₂–GeH₃", "ωB97M-V": -44.2, "PBE0-D3(BJ)": -29.9, "r²SCAN-D4": -44.1, "LC-ωPBE-D3(BJ)": -38.8, "CCSD(T)": -35.2, "ωB97M-V in C-PCM": -40.9}, {"member": "Ge(GeH₃)₂F–GeH₃", "ωB97M-V": -41.6, "PBE0-D3(BJ)": -26.5, "r²SCAN-D4": -41.5, "LC-ωPBE-D3(BJ)": -34.6, "CCSD(T)": -30.4, "ωB97M-V in C-PCM": -37.1}, {"member": "Ge(GeH₃)₃–GeH₃", "ωB97M-V": -11.3, "PBE0-D3(BJ)": 4.4, "r²SCAN-D4": -10.9, "LC-ωPBE-D3(BJ)": -2.8, "ωB97M-V in C-PCM": -5.8}], "agreement": {"margin": 4.0, "all methods": {"on_each_member's_sign": {"agree": 3, "disagree": 1}, "on_each_pair's_order": {"agree": 5, "disagree": 0, "too_close_to_tell": 1}}, "PBE0-D3(BJ) against ωB97M-V": {"on_each_member's_sign": {"agree": 3, "disagree": 1}, "on_each_pair's_order": {"agree": 5, "disagree": 0, "too_close_to_tell": 1}, "mean_difference": 13.1, "mean_absolute_difference_as_percent_of_the_mean_size": 39.6, "mean_absolute_difference_in_changes_between_members_as_percent_of_their_mean_size": 10.0}, "r²SCAN-D4 against ωB97M-V": {"on_each_member's_sign": {"agree": 4, "disagree": 0}, "on_each_pair's_order": {"agree": 5, "disagree": 0, "too_close_to_tell": 1}, "mean_difference": -2.07, "mean_absolute_difference_as_percent_of_the_mean_size": 7.2, "mean_absolute_difference_in_changes_between_members_as_percent_of_their_mean_size": 10.4}, "LC-ωPBE-D3(BJ) against ωB97M-V": {"on_each_member's_sign": {"agree": 3, "disagree": 0, "too_close_to_tell": 1}, "on_each_pair's_order": {"agree": 5, "disagree": 0, "too_close_to_tell": 1}, "mean_difference": 4.75, "mean_absolute_difference_as_percent_of_the_mean_size": 17.3, "mean_absolute_difference_in_changes_between_members_as_percent_of_their_mean_size": 12.3}, "ωB97M-V in C-PCM against ωB97M-V": {"on_each_member's_sign": {"agree": 4, "disagree": 0}, "on_each_pair's_order": {"agree": 5, "disagree": 0, "too_close_to_tell": 1}, "mean_difference": 0.9, "mean_absolute_difference_as_percent_of_the_mean_size": 17.5, "mean_absolute_difference_in_changes_between_members_as_percent_of_their_mean_size": 17.5}, "CCSD(T) against ωB97M-V": {"on_each_member's_sign": {"agree": 3, "disagree": 0}, "on_each_pair's_order": {"agree": 2, "disagree": 0, "too_close_to_tell": 1}, "mean_difference": 7.0, "mean_absolute_difference_as_percent_of_the_mean_size": 17.4, "mean_absolute_difference_in_changes_between_members_as_percent_of_their_mean_size": 13.2}}}]}